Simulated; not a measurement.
{"formula": "Sr2NF", "space_group": "R-3m", "property": "infrared spectrum", "method": {"name": "r²SCAN, from the harmonic vibrations at Γ and the Born charges", "program": "dft", "known_error": "In our tests of r²SCAN on 200 measured infrared and Raman lines of 41 crystals, half of the frequencies were within 1.6% and nine in ten within 7%, soft ones worst, but no intensity was compared with a measurement."}, "notes": ["By symmetry, the optical modes are A1g + Eg, seen in Raman spectra alone; and 2A2u + 2Eu, seen in infrared spectra alone.", "Only a few kinds of bond are examined in naming a mode's motion, so it may also stretch others.", "The lines are at their harmonic, transverse frequencies. Stability away from Γ wasn't calculated. Intensities are areas, averaged over directions and for a mole of the formula as it's written. A relative one has the largest as 100, and is null where symmetry forbids the line. Brackets give the direction of the field that is absorbed. Only the main shares of the kinetic energy are given.", "The remaining notes are on the crystal's structure and ground state.", "The gap in r²SCAN is typically 20 to 30% too narrow, by our tests."], "structure": {"cell": {"a": 3.772, "c": 18.341}, "sites": [["Sr", "6c", 0, 0, 0.2588], ["N", "3a", 0, 0, 0], ["F", "3b", 0, 0, 0.5]], "relaxed_in": "r²SCAN", "starting_structure": "a calculated one from the Alexandria database"}, "values": {"infrared_active_lines": 4, "strongest_line_cm-1": 282, "its_intensity_km_per_mol": 1502, "total_intensity_km_per_mol": 2651, "highest_polar_longitudinal_frequency_cm-1": 481, "lines": [{"frequency_cm-1": 108, "symmetry": "Eg", "relative_intensity": null, "raman_active": true, "kinetic_energy": "Sr 100%"}, {"frequency_cm-1": 125, "symmetry": "Eu (⊥ c)", "relative_intensity": 41, "raman_active": false, "kinetic_energy": "F 87%"}, {"frequency_cm-1": 166, "symmetry": "A2u (∥ c)", "relative_intensity": 24, "raman_active": false, "kinetic_energy": "F 84%"}, {"frequency_cm-1": 214, "symmetry": "A1g", "relative_intensity": null, "raman_active": true, "kinetic_energy": "Sr 100%"}, {"frequency_cm-1": 282, "symmetry": "Eu (⊥ c)", "relative_intensity": 100, "raman_active": false, "kinetic_energy": "N 92%", "motion": "stretches Sr–N"}, {"frequency_cm-1": 431, "symmetry": "A2u (∥ c)", "relative_intensity": 12, "raman_active": false, "kinetic_energy": "N 90%", "motion": "stretches Sr–N"}]}, "ground_state": {"method": "r²SCAN", "program": "dft", "energy_above_hull_meV_per_atom": 0, "magnetic_order": "none"}, "notes_on_the_results": {"notes": ["The Born charges, as means over directions and each element's atoms, are 2.28 for Sr, −2.92 for N and −1.64 for F. A line's dipole needn't follow from the mean Born charges, since their principal values run from −3.41 to −1.93 for N."]}, "run_times": {"this_property": ["r²SCAN DFPT Γ-point phonons, permittivity and Born charges with their ground state (4 atoms, 196 k-points, further k-points of its own for the field's response): 24 s on 4 vCPUs (Intel Xeon)."]}}